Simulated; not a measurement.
{"formula": "CH10AlFN2O6P2", "space_group": "Cmcm", "property": "point defect", "of": {"defect": "Si on Al's site"}, "method": {"name": "r²SCAN+rVV10 supercell at one k-point, searched from several starting structures in PBEsol, relaxed in VASP, given its energies by single points in our DFT code, corrected for its size, and set against HSE06's band edges", "program": "VASP 6.6.1 for the supercells' structures, with our DFT code for their energies, our DFT code for the band edges and the permittivity, and pydefect 0.10.1 for the correction", "known_error": "Twenty donors' levels were 0.15 eV from measured ones on average, but the seven deeper than 0.1 eV were 0.4 off and the worst 1.4; formation energies were 0.5 eV off for Schottky and Frenkel pairs, nearly all in halides, and a like calculation of neutral oxygen vacancies was 0.8 eV off. All those tests but the oxygen vacancies' had VASP's energies for the supercells, and not our DFT code's. The cells weren't relaxed again in our DFT code, which would usually change the energies only slightly. A capture's relaxation and emission peak are more sensitive to that."}, "notes": ["Charges from +1 to −1 were calculated, in a supercell of 92 atoms whose images lie 9.1 Å apart. There, at one mean-value k-point, away from Γ, VASP relaxed eleven defect structures with PBEsol, and then, with r²SCAN+rVV10, the best at each charge that the defect held. A relaxation stops, often at its first step in the second functional, once it is predicted to gain under 4 meV more in the first or 8 meV in the second, and that gain is counted. One that runs out of steps may have up to 50 meV left. The size correction (after Kumagai and Oba) uses a static permittivity of 4.6 to 5.6 by axis.", "The remaining notes are on the crystal's structure and ground state.", "The gap in r²SCAN+rVV10 is typically 20 to 30% too narrow, by our tests."], "caution": "Some of these results are doubtful; see the notes after them.", "structure": {"cell": {"a": 16.613, "b": 7.374, "c": 7}, "sites": [["N", "8g", 0.1782, 0.238, 0.25], ["H", "8f", 0, 0.5167, 0.6261], ["H", "8g", 0.1764, 0.3792, 0.25], ["H", "8g", 0.2373, 0.1919, 0.25], ["H", "16h", 0.1477, 0.1944, 0.1301], ["Al", "4a", 0, 0, 0], ["C", "4c", 0, 0.5726, 0.25], ["P", "8g", 0.0885, 0.7166, 0.25], ["O", "8g", 0.1652, 0.6086, 0.25], ["O", "16h", 0.0807, 0.1639, 0.5701], ["F", "4c", 0, 0.0935, 0.25]], "relaxed_in": "r²SCAN+rVV10", "starting_structure": "a measured one from the Crystallography Open Database"}, "values": {"host_band_gap_eV": 7.34, "stable_charges": [1, 0, -1], "transition_levels": [{"charges": "+1/0", "above_valence_band_eV": 6.13, "below_conduction_band_eV": 1.21, "kind": "electron localised at the defect"}, {"charges": "0/-1", "above_valence_band_eV": 6.13, "below_conduction_band_eV": 1.21}], "formation_energy_with_fermi_level_at_valence_band_top_eV": {"+1": -2.93, "0": 3.2, "-1": 9.33}, "formation_energy_with_fermi_level_in_mid_gap_eV": 0.74, "growth_for_these_energies": {"chemical_potentials_from_elements_at_0_K_eV": {"Si": -2.69, "Al": -4.28}, "in_equilibrium_with": ["elemental C", "N₂ gas at 1000 K and 1 bar", "elemental P", "solid NH₄AlF₄ from the Materials Project", "solid AlF₃ from the Materials Project", "solid AlP₃O₉ from the Materials Project", "solid Si₅O(PO₄)₆ from the Materials Project"]}, "unpaired_electrons": {"+1": 0, "0": 1, "-1": 0}, "capture_of_a_carrier": {"charge_before": 0, "captures": "hole", "zero_phonon_line_eV": 6.13, "relaxation_energy_eV": 3.4, "mean_phonon_energy_meV": 82, "huang_rhys_factor": 41.4, "classical_barrier_to_nonradiative_capture_eV": 0.55, "emission_peak_if_radiative_eV": 2.73, "emission_width_at_300_K_eV": 1.3}}, "ground_state": {"method": "r²SCAN+rVV10", "program": "our DFT code", "energy_above_hull_meV_per_atom": 0, "magnetic_order": "none"}, "notes_on_the_results": {"notes": ["Aligned by the mean electrostatic potential, HSE06's valence-band top lies 0.71 eV below r²SCAN+rVV10's, and its conduction-band bottom 0.45 eV above r²SCAN+rVV10's, whose gap is 6.17 eV with the supercell's settings. Unless it is said below, a deep level stays put while those edges move, so its depth changes by that edge's shift.", "The formation energies and levels are from single points in our DFT code with r²SCAN+rVV10, at the same k-point, on the structures that VASP relaxed: the perfect cell's and the defect's at charges of +1, 0 and −1, and also as the trapped electron distorts it. The elements' energies are our DFT code's too, as the chemical potentials are. The structures, the spins, the orbitals that decide which states count and the relaxation that follows a capture are VASP's. So are r²SCAN's own gap and band edges above, and the energy by which the perfect crystal traps a carrier, which therefore compares only roughly with the energies here.", "At the level (+1/0) the electron is localised in an antibonding orbital around one O (one with 1 P neighbour). Its energy is taken from the orbital that it fills, in the distorted cell with that orbital empty, since r²SCAN would spread it out, and moves with the conduction-band bottom from r²SCAN to HSE06.", "At a charge of +1, it has 4 O at 1.76 Å and 2 F at 1.76 Å, where Al had 4 O at 1.87 Å and 2 F at 1.88 Å. At a charge of −1, it has 2 O at 1.78 Å and 1 F at 2.07 Å, where Al had 4 O at 1.87 Å and 2 F at 1.88 Å (of which 2 O are now 2.76 to 2.80 Å away and 1 F is now 2.19 Å away), and 4 O atoms have moved 0.8 to 1.0 Å off their sites. At a charge of 0 the defect has the localised electron. 32% of its orbital is on one O, with 31% on one P and 22% on another O nearby. The first O's bond to P, of 1.49 Å, lengthens by 0.11 Å. At another O, the angle between its two bonds opens from 131° to 141°.", "By these energies the crystal can't form from F₂, H₂, N₂ and O₂ at 1000 K and 1 bar (−1.09 eV for F, −0.71 eV for H, −1.03 eV for N and −1.10 eV for O), so the growth that needs the least of those gases is taken, whether or not it is the best.", "At a charge of 0 the defect can capture a hole from the valence-band top, which frees 6.13 eV. The atoms then move, by 4.1 amu^½ Å in mass-weighted distance, and give 3.40 eV to phonons, so the emission peaks at 2.73 eV. Of that relaxation, 0.41 eV is the correction for the cell's size, mostly for the ions' polarisation beyond it. The motion and its forces are only those within the cell. By the forces that set off that motion, the phonons' mean energy is 82 meV, and so the Huang–Rhys factor is 41. That makes the band 1.24 eV wide at half its height in the cold, and 1.30 eV at 300 K. The two states' parabolas cross 0.55 eV up, which is the classical barrier to capture without light. Any error in HSE06's gap passes into these energies. Stiff modes rule the phonons' mean energy, so the Huang–Rhys factor is a lower bound. The hole is taken from its band's edge, though by this method it first traps itself in this crystal, by 1.06 eV, which would lower the zero-phonon line by as much. In our tests in GaN, this method's emission peaks were 0.15 to 0.9 eV too low.", "By this method an electron also traps itself in the perfect crystal, by 0.49 eV, so no more than the rest of its depth binds it to the defect.", "With the Fermi level less than 2.93 eV above the valence-band top its energy is below zero, so it would form until it had pushed the Fermi level back.", "The charge 0 is stable by only 0.01 eV, which is within this method's error, so it may not be stable at all. Only the nearest neighbours are listed, so longer bonds may be left out. HSE06 often makes so wide a gap too narrow, by a few tenths of an eV or, in the widest, by over 2 eV, so levels may lie further from one edge or both than is given, and one just inside the true gap may be missed. The edges' error also passes into the formation energies of charged states, and of those with a shallow or localised carrier."]}, "run_times": {"this_property": ["Our DFT code, r²SCAN single point (46 atoms, 24 k-points): 11 s on 4 vCPUs (AMD EPYC).", "Our DFT code, r²SCAN single point (46 atoms, 90 k-points): 11 s on 16 vCPUs (AMD EPYC).", "Our DFT code, r²SCAN single point with band energies, 2 runs (46 atoms, 24 k-points): 8 s (bands at 18 k-points) and 11 s (bands at 33 k-points) on 16 vCPUs (AMD EPYC).", "Our DFT code, HSE06 single point with band energies (46 atoms, 3×3×3 k-mesh, bands at 2 k-points): 2.1 min on 16 vCPUs (AMD EPYC).", "Our DFT code, r²SCAN single point with band energies (46 atoms, 48 k-points, bands at 4 k-points): 8 s on 16 vCPUs (AMD EPYC).", "Our DFT code, r²SCAN DFPT Γ-point phonons, permittivity and Born charges with their ground state (46 atoms, 24 k-points, further k-points of its own for the field's response): 65 s on 16 vCPUs (AMD EPYC).", "pydefect, finite-size charge corrections, 19 runs: 2 to 3 s each on 4 vCPUs, summing to 45 s.", "Our DFT code, r²SCAN+rVV10 single point, 5 runs (92 atoms, 1 k-point): from 14 s (charged cell) to 29 s (spin-polarised) on 4 vCPUs (Intel Xeon), summing to 1.7 min.", "Our DFT code, r²SCAN+rVV10 single point with band energies, 2 runs (46 atoms, 48 k-points): 46 s (bands at 4 k-points) and 59 s (bands at 12 k-points) on 4 vCPUs (Intel Xeon).", "Its runs, timed or not, include those on the perfect crystal, and any on an element, but not those behind its hull of competing phases."]}}